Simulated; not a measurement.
{"formula": "GaTaO4", "space_group": "P2/c", "property": "point defect", "of": {"defect": "N on O's site", "site": ["O", "4g", 0.2718, 0.386, 0.4194]}, "method": {"name": "HSE06 supercell at one k-point, with the atoms relaxed from where r²SCAN left them after a search in PBEsol, and corrected for its size, with r²SCAN's changes of energy in a larger supercell of 192 atoms", "program": "VASP 6.6.1, with our DFT code for the band gap and the permittivities, and pydefect 0.10.1 for the correction", "known_error": "Only two deep acceptors' levels were checked, which were 0.06 and 0.13 eV deeper than measured; those tests had no larger supercell and no relaxation in the hybrid."}, "notes": ["No charge more positive than +3 was calculated, though it may reach one, so a level may be missing. Each charge's spin was chosen at a k-point that splits degenerate levels, and in PBEsol unless another came close there, so a higher one may be the true one. Only the nearest neighbours are listed, so longer bonds may be left out. An element's sites are numbered in the order in which the structure lists them.", "In such a compound of Ta, HSE06's gap may be too wide as well as too narrow, and the levels' depths err with it.", "The remaining notes are on the crystal's structure and ground state.", "In a wide-gap oxide of Ti, V, Nb, Ta, Mo or W, the gap in r²SCAN is typically 0 to 15% below the measured edge of absorption, by our tests."], "caution": "Some of these results are doubtful; see the notes after them.", "structure": {"cell": {"a": 4.595, "b": 5.574, "c": 4.966, "beta": 90.53}, "sites": [["Ga", "2e", 0, 0.1617, 0.25], ["Ta", "2f", 0.5, 0.6797, 0.25], ["O", "4g", 0.229, 0.1139, 0.9206], ["O", "4g", 0.2718, 0.386, 0.4194]], "relaxed_in": "r²SCAN", "starting_structure": "a calculated one from the Materials Cloud three-dimensional crystals database, as copied in the data set Massive Atomic Diversity"}, "values": {"host_band_gap_eV": 5.18, "stable_charges": null, "transition_levels": [{"charges": "+3/+2", "above_valence_band_eV": 1.23, "below_conduction_band_eV": 3.96}, {"charges": "+2/0", "above_valence_band_eV": null, "below_conduction_band_eV": null}, {"charges": "0/-1", "above_valence_band_eV": 2.26, "below_conduction_band_eV": 2.93}], "capture_of_a_carrier": {"charge_before": 0, "captures": "electron", "zero_phonon_line_eV": 2.93, "relaxation_energy_eV": 1.3, "mean_phonon_energy_meV": 60, "huang_rhys_factor": 21.7, "classical_barrier_to_nonradiative_capture_eV": 0.51, "emission_peak_if_radiative_eV": 1.63, "emission_width_at_300_K_eV": 0.72}}, "ground_state": {"method": "r²SCAN", "program": "our DFT code", "energy_above_hull_meV_per_atom": 0, "magnetic_order": "none"}, "notes_on_the_results": {"notes": ["Charges from +3 to −1 were calculated, in a supercell of 96 atoms whose images lie 10.7 Å apart. There, at one mean-value k-point, away from Γ, VASP relaxed 85 defect structures with PBEsol, and then, with r²SCAN, the best at each charge that the defect held. A relaxation stops, often at its first step in the second functional, once it is predicted to gain under 4 meV more in the first or 8 meV in the second, and that gain is counted. One that runs out of steps may have up to 50 meV left. The size correction (after Kumagai and Oba) uses a static permittivity of 19 to 26 by axis. Each of two sites of O had its own search through the charges. The numbers here are for the site O2, on which the defect costs least in r²SCAN, to within 0.05 eV, at a charge of 0.", "VASP then relaxed the perfect cell and five of the defect's structures in HSE06, on the same lattice. The perfect cell's atoms moved by up to 0.01 Å, which gained 0.06 eV, and the defect's structures were given the same moves beforehand. The valence-band top is the perfect cell's highest level, moved by r²SCAN's step from its k-point to the true top. The gap of 5.18 eV is HSE06's by our DFT code on r²SCAN's structure, plus the 0.04 eV by which relaxing widened it at the cell's k-point. These values leave out spin–orbit coupling, which hardly changes the ground state's gap.", "The study in r²SCAN has these doubts. The closed shell at a charge of +1 came out unstable beside a stable open one, from whose structure it wasn't started. So a lower form or spin of it may have been missed, and its energy and levels aren't settled. The hybrid started only from its structures, so a level beside a charge of +1 isn't settled here either.", "With r²SCAN, VASP also relaxed the states that are stable or nearly so in a larger supercell, of 192 atoms whose images lie 13.5 Å apart, and corrected them likewise. That changed their energies by +0.14 eV at +3, +0.06 eV at +2, −0.02 eV at +1, −0.01 eV at 0 and +0.01 eV at −1. HSE06 wasn't run in that cell, and its energies at those charges are given the same changes.", "As the Fermi level rises through the gap, the defect's charge seems to go from +3 to +2, then 0, then −1. (+3/+2) lies 1.23 eV above the valence-band top and 3.96 eV below the conduction-band bottom. (+2/0) isn't settled, and came out 1.74 eV above the valence-band top and 3.45 eV below the conduction-band bottom. It takes more than one electron at once (negative U), and there the charge +1 lies 0.23 eV higher. (0/−1) lies 2.26 eV above the valence-band top and 2.93 eV below the conduction-band bottom.", "Counting from the valence-band top, the study from r²SCAN's energies, in HSE06's gap of 5.14 eV on r²SCAN's structure, has (+3/+2) at 1.19 eV; (+2/0) at 1.65 eV; (0/−1) at 2.30 eV. Not all of that study's levels are settled.", "At a charge of −1, it has 2 Ta at 1.91 to 2.00 Å and 1 Ga at 1.92 Å, where O had 1 Ga at 1.96 Å and 2 Ta at 1.97 to 2.12 Å. At a charge of 0, with one unpaired electron and 74% of the atoms' spin on one N, it has 1 Ga at 1.95 Å and 2 Ta at 2.06 to 2.14 Å, where O had 1 Ga at 1.96 Å and 2 Ta at 1.97 to 2.12 Å. At a charge of +2, with one unpaired electron and 66% of the atoms' spin on one N, it has 1 O at 1.36 Å and 1 Ga at 2.02 Å, where O had 1 Ga at 1.96 Å and 2 Ta at 1.97 to 2.12 Å (of which 2 Ta are now 2.41 to 2.65 Å away), and lies 0.8 Å off the site, and one O atom has moved 0.8 Å towards the defect's site. At a charge of +3, with two unpaired electrons and 65% of the atoms' spin on one N, it has 1 O at 1.26 Å, where O had 1 Ga at 1.96 Å and 2 Ta at 1.97 to 2.12 Å (of which 1 Ga is now 2.29 Å away and 2 Ta are now 2.65 to 2.73 Å away), and lies 1.0 Å off the site.", "The defect's own relaxation in HSE06 gained 0.07 eV at +3, 0.03 eV at +2, 0.02 eV at +1, 0.01 eV at 0 and 0.01 eV at −1.", "At a charge of 0 the defect can capture an electron from the conduction-band bottom, which frees 2.93 eV. The atoms then move, by 2.8 amu^½ Å in mass-weighted distance, and give 1.30 eV to phonons, so the emission peaks at 1.63 eV. Of that relaxation, 0.35 eV is the correction for the cell's size, mostly for the ions' polarisation beyond it. The motion and its forces are only those within the cell. By the forces that set off that motion, the phonons' mean energy is 60 meV, and so the Huang–Rhys factor is 22. That makes the band 0.65 eV wide at half its height in the cold, and 0.72 eV at 300 K. The two states' parabolas cross 0.51 eV up, which is the classical barrier to capture without light. Any error in HSE06's gap passes into these energies. Stiff modes rule the phonons' mean energy, so the Huang–Rhys factor is a lower bound. In our one test, HSE06 put the emission of C in GaN 0.6 eV too low.", "The levels on the other site are only for information, and are from r²SCAN's energies in the first supercell, counted from HSE06's valence-band top. On O1 it costs 0.13 eV more in mid-gap, and has (+3/+2) at 1.52 eV; (+2/0) at 1.63 eV; (0/−1) at 2.31 eV."]}, "run_times": {"this_property": ["Our DFT code, r²SCAN single point (12 atoms, 72 k-points): 7 s on 4 vCPUs (Intel Xeon 6975P-C).", "Our DFT code, HSE06 single point with band energies (12 atoms, 48 k-points, bands at 11 k-points): 92 s on 16 vCPUs (AMD EPYC).", "Our DFT code, r²SCAN single point with band energies (12 atoms, 160 k-points, bands at 4 k-points): 10 s on 4 vCPUs (AMD EPYC).", "Our DFT code, r²SCAN DFPT Γ-point phonons, permittivity and Born charges with their ground state (12 atoms, 72 k-points, further k-points of its own for the field's response): 22 s on 16 vCPUs (AMD EPYC).", "pydefect, finite-size charge corrections, 98 runs: 2 to 4 s each on 4 vCPUs, summing to 3.8 min.", "Its runs, timed or not, include those on the perfect crystal, and the semilocal search for the defect's structures."]}}